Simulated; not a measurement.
{"formula": "Nb2Ru3Al", "space_group": "P4/mmm", "property": "relaxed structure and formation energy", "method": {"name": "r²SCAN", "program": "dft", "known_error": "On alloys and other crystals with few anions or none in our tests, it missed measured formation enthalpies by 0.05 eV per atom and volumes by 1.5% on average. Its competing phases and elements may have used any of our builds. Put on one zero, their energies agreed within 0.13 meV per atom in nine of ten, but about one magnetic run in fifty ended in another state."}, "notes": ["The hull is built from a list of measured and predicted phases of these elements, in the same method. Most of those were relaxed by a learned potential and then loosely by DFT, which in a few left the potential's cell as it was.", "In our tests the cohesive energies of 22 transition metals missed by 0.4 eV per atom on average, and a compound carries its elements' errors in proportion.", "The states at the Fermi level are averaged over about 0.1 eV.", "A label such as Ru1 counts that element's sites, in the structure's order.", "The formation energy is relative to bcc Nb, hcp Ru and fcc Al.", "Our list of phases has no other structure of this formula, so none was compared."], "structure": {"cell": {"a": 3.11, "c": 9.288}, "sites": [["Nb", "2g", 0, 0, 0.1749], ["Ru", "1c", 0.5, 0.5, 0], ["Ru", "2h", 0.5, 0.5, 0.3401], ["Al", "1b", 0, 0, 0.5]], "relaxed_in": "r²SCAN", "before_relaxation": {"source": "a guess, made by putting other elements into a known structure and scaling its cell", "space_group": "P4/mmm", "cell": {"a": 3.051, "c": 9.798}, "sites": [["Nb", "2g", 0, 0, 0.1575], ["Ru", "1c", 0.5, 0.5, 0], ["Ru", "2h", 0.5, 0.5, 0.2996], ["Al", "1b", 0, 0, 0.5]]}}, "values": {"formation_energy_eV_per_atom": -0.508, "energy_above_hull_meV_per_atom": 94, "cohesive_energy_eV_per_atom": 6.4, "band_gap_eV": 0.0, "states_at_fermi_level_per_eV_per_atom": 0.66, "unenhanced_sommerfeld_coefficient_mJ_per_K2_per_mol_of_atoms": 1.56, "density_g_per_cm3": 9.54, "volume_Å3_per_atom": 14.97, "magnetic_order": "none", "dimensions_of_bonding": 3, "is_polar": false, "nearest_neighbours_Å": {"Ru–Al": 2.65, "Nb–Ru": 2.68}, "neighbours": {"Nb": "8 Ru (4 at 2.68 and 4 at 2.73 Å), 1 Al at 3.02 Å and 5 Nb (4 at 3.11 and 1 at 3.25 Å)", "Ru1": "8 Nb at 2.73 Å and 6 Ru (4 at 3.11 and 2 at 3.16 Å)", "Ru2": "4 Al at 2.65 Å, 4 Nb at 2.68 Å and 6 Ru (1 at 2.97, 4 at 3.11 and 1 at 3.16 Å)", "Al": "8 Ru at 2.65 Å, 2 Nb at 3.02 Å and 4 Al at 3.11 Å"}, "lowest_mixture_of_other_formulas": [{"formula": "Ru2NbAl", "space_group": "Fm-3m", "share_of_atoms": 0.667, "formation_energy_eV_per_atom": -0.749, "structure_is_from": "the Materials Project"}, {"formula": "NbRu", "space_group": "Immm", "share_of_atoms": 0.333, "formation_energy_eV_per_atom": -0.309, "structure_is_by_analogy": true}], "energy_above_that_mixture_meV_per_atom": 94}, "notes_on_the_results": {"notes": ["DFT reaches this structure both by itself and after a learned potential has taken the relaxation's first steps. No distortion of lower symmetry was looked for, except any that an order of spins or orbitals brings, so the crystal may be unstable against one.", "No lower state came from starting with parallel or opposed spins. The first, coarse run had moments, which died in the relaxation."]}, "run_times": {"relaxation_and_ground_state": ["The learned potential PET-MAD, first guess at the structure, which DFT may not use (6 atoms): 14 s on 4 vCPUs (AMD EPYC).", "r²SCAN single point, 13 runs: from 6 s (6 atoms, 392 k-points, light settings) to 41 s (12 atoms, 196 k-points, spin-polarised, light settings) on 4 vCPUs, summing to 3.4 min.", "r²SCAN relaxation, 2 runs (6 atoms, 392 k-points, spin-polarised, 5 steps): 7 to 13 s each on 16 vCPUs.", "r²SCAN relaxation, 2 runs (6 atoms, 243 k-points, spin-polarised): 25 s (6 steps) and 35 s (7 steps) on 4 vCPUs.", "r²SCAN single point with band energies (6 atoms, 486 k-points, bands at 234 k-points): 17 s on 4 vCPUs (AMD EPYC).", "Together these used 25 vCPU-minutes."]}}